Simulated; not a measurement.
{"formula": "C10H16Eu2Mo4N2O22", "space_group": "C2", "property": "magnetic ordering temperature, exchange couplings and magnons", "method": {"name": "r²SCAN+U (U = 5.4 eV on Eu and 2.7 eV on Mo) linear response, with a classical Monte Carlo", "program": "The DFT code and UppASD 6.0.2", "known_error": "Our tests had too few crystals with such spins to give its error."}, "notes": ["These values belong to the calculated collinear order, which may well not be the real one, and another order would have others.", "In our tests on weakly coupled magnets, this response put near neighbours' couplings up to 4 meV too far in favour of the calculated order, which can be more than europium's whole coupling in a salt.", "The spins are turned slightly, with all the electrons free to relax, and the energy is mapped on E = −Σ J e·e over pairs of unit vectors, so a positive J favours parallel spins.", "The response is on a k-mesh of 12 points, with 1132 empty bands and a smearing of 0.05 eV.", "The Curie–Weiss temperature is much rougher than an ordering temperature, and can have the wrong sign where couplings compete.", "With a U the couplings and magnons may still be too strong. Classical spins order too low, which can hide that in the temperature.", "An element's sites are numbered as they come in the structure.", "The remaining notes are on the crystal's structure and ground state.", "r²SCAN puts Eu's filled 4f levels too high, which narrows the gap of a compound of divalent Eu or closes it, and its volume can be 5% too small. It also binds trivalent Eu too weakly, by about 0.6 eV for each Eu atom beyond its usual error, in our test against measurement.", "Beside the open 4f shell of trivalent Ce, Eu or Yb, the gap in r²SCAN+U+rVV10 usually opens at the 4f levels, and was 4 to 8 times too narrow in our tests on five oxides.", "r²SCAN+U+rVV10 can choose the wrong magnetic order, or give one to a crystal that really has none."], "caution": "Some of these results are doubtful; see the notes after them.", "structure": {"cell": {"a": 10.226, "b": 10.508, "c": 11.897, "beta": 108.06}, "sites": [["N", "4c", 0.1458, 0.0016, 0.6248], ["H", "4c", -0.0154, 0.0236, 0.7008], ["H", "4c", 0.1066, 0.1872, 0.558], ["H", "4c", 0.126, 0.0739, 0.4567], ["H", "4c", 0.1312, 0.1166, 0.7694], ["H", "4c", 0.1684, 0.579, 0.2554], ["H", "4c", 0.1757, 0.8458, 0.3517], ["H", "4c", 0.1798, 0.5897, 0.4042], ["H", "4c", 0.1994, 0.4406, 0.6274], ["Eu", "4c", 0.2206, 0.4136, 0.8706], ["Mo", "2a", 0, 0.1616, 0], ["Mo", "2a", 0, 0.6597, 0], ["Mo", "4c", 0.1214, 0.7678, 0.597], ["C", "4c", 0.0779, 0.0903, 0.5254], ["C", "4c", 0.0969, 0.0247, 0.7274], ["C", "4c", 0.1164, 0.4103, 0.333], ["C", "4c", 0.1448, 0.9181, 0.8158], ["C", "4c", 0.2037, 0.5276, 0.3393], ["O", "4c", 0.0089, 0.4164, 0.713], ["O", "4c", 0.0869, 0.5629, 0.9261], ["O", "4c", 0.072, 0.8066, 0.4284], ["O", "4c", 0.0981, 0.2592, 0.9356], ["O", "4c", 0.1121, 0.0682, 0.1136], ["O", "4c", 0.1203, 0.7531, 0.107], ["O", "4c", 0.1437, 0.6076, 0.6071], ["O", "4c", 0.1622, 0.8093, 0.7737], ["O", "4c", 0.1636, 0.9376, 0.9219], ["O", "4c", 0.1774, 0.3089, 0.3829], ["O", "4c", 0.2512, 0.8725, 0.3216]], "relaxed_in": "r²SCAN+U+rVV10 (U = 2.7 eV on Mo)", "starting_structure": "a measured one from the Crystallography Open Database"}, "values": {"neel_temperature_K": null}, "ground_state": {"method": "r²SCAN+U+rVV10", "program": "dft", "energy_above_hull_meV_per_atom": 165, "magnetic_order": "antiferromagnetic", "kind_of_order_is_decided_in_this_method": false}, "notes_on_the_results": {"notes": ["None of the figures below is given as a value, since its Eu has the moment of the trivalent ion, whose real orbital moment cancels its spin, so that the real crystal may lack the model's spins on Eu.", "In this calculation it is an insulator. Its spins are Eu 6.00 and Mo3 0.75 μB, with what they induce around them. Its k-mesh is coarser than usual, since the response on the usual one is too large for what a run is given here, so the couplings are less well converged.", "The chief couplings in meV, each with the first atom's number of such neighbours and how their spins lie: Mo3–Mo3 −76.2 (1 at 2.82 Å, opposed); Eu–Mo3 +0.04 (1 at 4.84 Å, parallel), +0.13 (1 at 6.22 Å, parallel), +0.07 (1 at 6.44 Å, parallel).", "All of one atom's couplings add up to: Eu +0.32, Mo3 +76.3 meV. In such a sum each counts as positive where it favours this order. The model fades them out between 7 and 14 Å, and each sum is of the faded ones, though the chief couplings are given whole. In the model, parallel spins lie 38 meV per spin above this order, with the structure held.", "This order isn't quite stable in the model, but cooling it in UppASD finds nothing that is lower by a thousandth of its energy.", "In a classical Monte Carlo (UppASD) it is disordered even at a twenty-fifth of the 295 K of mean field, so no ordering temperature or magnons are given. Its couplings of over a twentieth of the strongest join the spins only into small groups. The Curie–Weiss temperature is −4.5 K for these classical spins.", "With the same couplings, quantum spins that all had one S would have mean-field and Curie–Weiss temperatures (S + 1)/S times as large as these classical ones. But the model's moments differ in size, and if the real spins do too, no such factor holds.", "The remaining notes are on the crystal's structure and ground state.", "One compound that might be among its lowest competing phases, Eu₄Mo₄O₁₁ (from the Materials Project, space group Pbam, with 76 atoms in its primitive cell), went uncalculated, so the energy above the hull may be too low.", "Its Eu has a moment of about 6 μB, which marks it as trivalent, or nearly so. The real trivalent ion has no moment in its ground state, since its orbital moment, which is left out here, cancels its spin. r²SCAN+U+rVV10 also puts its one empty majority-spin 4f level at or just above the Fermi level, which closes any real gap or makes it far too narrow.", "Against the structure on which the magnetic orders were first compared, the lowest one's relaxation strains the crystal by up to 1.3% and shifts atoms by up to 0.13 Å.", "A U works against bonds between atoms of Mo or W, and favours moments in their place. In this crystal, atoms of Mo or W have moments, and their polyhedra share edges or faces. Not all such neighbours really bond. But if these do, their moments, their couplings and the gap may be false, and a form with shorter bonds may be more stable. An oxide may also seem much more stable than it is: of 36 with such moments, the U lowered the energy above the hull in 28, and by over 100 meV per atom in 11."]}, "run_times": {"this_property": ["r²SCAN+U single point (112 atoms, 18 k-points, spin-polarised, light settings): 87 s on 16 vCPUs (AMD EPYC).", "r²SCAN+U single point with exchange couplings, out of memory (112 atoms, 3×3×3 k-mesh, spin-polarised): 8 s on 32 vCPUs (Intel Xeon).", "r²SCAN+U single point with exchange couplings (112 atoms, 12 k-points, spin-polarised): 54 min on 32 vCPUs (Intel Xeon).", "UppASD, classical Heisenberg Monte Carlo temperature scan with the model's ground state and spin waves (8 spins and 174 couplings per cell, supercells of some thousands of spins): 25 s on 16 vCPUs (AMD EPYC).", "Together these used 29 vCPU-hours."]}}